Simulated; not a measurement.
{"series": "one dangling bond's passivants (at H216, a dangling bond on O, backed by two Al) in a stack of amorphous Al₂O₃ on monolayer WSe₂, by the passivant", "what_changes": "the passivant", "about": "These values are gathered from the members' own records, and the series may have further members that aren't given here. A pair of members is compared in the methods that have both. The methods disagree on it if two put it in opposite orders, each by more than any stated margin, and it's otherwise too close to tell if one is within that margin. Signs are counted likewise. A percentage is null where the mean size is within the margin. Agreement between methods doesn't show that they're right.", "quantities": [{"quantity": "the energy that passivation takes up, in eV, with atoms exchanged with their elements and the Fermi level at mid-gap in monolayer WSe₂", "methods_and_checks": ["Plane-wave PAW DFT, with waves that fade out about a cutoff of 510 eV and end at 561, the one k-point (¼, ¼, ¼) and 0.01 eV of Gaussian smearing. The meta-GGA r²SCAN and the screened hybrid HSE06 each relaxed all the atoms, at a fixed lattice. In this stack r²SCAN has rVV10 and HSE06 has D3(BJ), and the others have no dispersion. In the model that corrects for periodic images, the sheet has its bulk crystal's permittivities over one layer's spacing, and a further 0.6 Å of vacuum, with smoothed edges, parts it from the insulator on each side. That width was fitted to the far atoms' potentials in 58 charged states of such stacks with glasses, and in five with h-BN. The learned potential PET-MAD proposed the forms. Each defect is in its lowest held charge, and a group such as OH is whole unless a note says otherwise. A layer's band edges are calculated apart, in the same functional on a k-mesh, and lined up by the potential at its inner atoms. They are the bulk material's, and lack a thin layer's confinement, though a monolayer's are those of the lone sheet. A crystal's have r²SCAN's shift from spin–orbit coupling, which nothing else has, and a glass's lie in the tails of its bands. Against 10 measured activation energies of H₂'s reaction with dangling bonds and of the H's loss, with zero-point terms, HSE06 was 0.35 eV off on average (16% of their size). That missed our marks, but beat predicting no change between like cases. The others' mean misses were: HISS 0.36 eV (17%), r²SCAN 0.39 eV (18%). At the Si and Ge of a channel, its barriers counted from H₂ in the gas were on average 0.33 eV too low (21%), and its energies to free an H atom 0.48 eV too high (18%). Some of the measured barriers count from H₂ dissolved in the oxide, which could move that first error by 0.1 eV (6%) either way. Those are all in Si, SiGe, SiC or SiO₂, and no other material's, passivant's or step's energy was checked. r²SCAN's anharmonic X–H stretches were on average 2.6% from 12 measured ones, some of them on free surfaces. That failed our check, as it did no better between like cases than predicting no change. Against 10 measured levels of dangling bonds at Si and SiC under SiO₂, HSE06 was 0.58 eV off on average (28% of the gap). That failed our check, as it did no better between like cases than predicting no change. On Si its +1/0 levels were on average 0.31 eV too low (28%), and its 0/−1 levels 0.13 eV too high (12%). On SiC those of a C adatom over a second-layer C, which may not be the measured centre, were 2.01 eV too high (62%). Against 46 measured levels of main-group defects in bulk crystals, placed in the middle of such stacks' channels, HSE06 gave a value for 43, and was 0.13 eV off on average (7% of the gap). That missed our marks, but beat predicting no change between like cases. Against 24 measured levels of transition metals placed likewise, HSE06 was 0.18 eV off on average (13% of the gap). That passed our check. Against 9 measured levels in insulators, which are less surely assigned, HSE06 gave a value for 7, and was 0.54 eV off on average (8% of the insulator's calculated gap), mostly too low. That missed our marks, but beat predicting no change between like cases. Against 36 measured valence offsets at insulators, HSE06 was 0.73 eV off on average (36% of their size), mostly too low. That missed our marks, but beat predicting no change between like cases. HSE06's isotropic hyperfine couplings were a median of 22% from 9 measured ones. That missed our marks, but beat predicting no change between like cases."], "members": [{"member": "F in place of the O", "note": "At mid-gap HSE06 has the charge −1 when bare, and 0 with the passivant. Bare: In HSE06's charge 0 the whole sheet has slid along the film, as only so small a cell allows. That is in its energy.", "HSE06": -2.23, "HISS": -2.43, "r²SCAN": -2.16}, {"member": "H", "note": "At mid-gap HSE06 has the charge −1 when bare, and 0 with the passivant. Bare: In HSE06's charge 0 the whole sheet has slid along the film, as only so small a cell allows. That is in its energy.", "HSE06": -1.85, "HISS": -1.93, "r²SCAN": -1.67}], "agreement": {"margin": 0.05, "all methods": {"on_each_member's_sign": {"agree": 2, "disagree": 0}, "on_each_pair's_order": {"agree": 1, "disagree": 0}}, "HISS against HSE06": {"on_each_member's_sign": {"agree": 2, "disagree": 0}, "on_each_pair's_order": {"agree": 1, "disagree": 0}, "mean_difference": -0.14, "mean_absolute_difference_as_percent_of_the_mean_size": 6.9, "mean_absolute_difference_in_changes_between_members_as_percent_of_their_mean_size": 31.6}, "r²SCAN against HSE06": {"on_each_member's_sign": {"agree": 2, "disagree": 0}, "on_each_pair's_order": {"agree": 1, "disagree": 0}, "mean_difference": 0.125, "mean_absolute_difference_as_percent_of_the_mean_size": 6.1, "mean_absolute_difference_in_changes_between_members_as_percent_of_their_mean_size": 28.9}}}]}